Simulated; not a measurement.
{"formula": "SrSnSe2", "space_group": "Cm", "property": "phonon spectrum", "method": {"name": "harmonic phonons by finite displacements in r²SCAN+rVV10", "program": "Our DFT code for the forces and phonopy 4.13 for the interpolation, with our own scripts for the force constants and sums", "known_error": "In our tests of r²SCAN, 11 of 136 crystals with a measured structure had an imaginary mode, and in 7 crystals whose lowest mode was at 20i to 73i cm⁻¹, VASP's lay within 9 cm⁻¹ of it."}, "notes": ["The force constants are from frozen waves at 10 distinct wavevectors, on a superlattice that is at least 12 Å across.", "The LO–TO splitting is from Born charges and ε∞ found by perturbation theory in our DFT code with r²SCAN.", "The optical frequencies at Γ are without the shift of the longitudinal modes.", "The zone's boundary is listed only where a wave doubles the cell.", "The dispersion's lines are in the reciprocal axes of the conventional cell, and run from Γ up to the wave that doubles the primitive cell. A point with * is interpolated, which is least sure for the lowest branches, and can make a real mode imaginary. At ζ = 0 the longitudinal modes have their shift for that direction.", "A negative frequency is an imaginary one.", "Wavevectors q are in the reciprocal axes of the conventional cell.", "The values leave out spin–orbit coupling."], "caution": "Some of these results are doubtful; see the notes after them.", "structure": {"cell": {"a": 6.189, "b": 6.137, "c": 6.192, "beta": 89.62}, "sites": [["Sr", "2a", 0, 0, 0], ["Sn", "2a", 0.4827, 0, 0.5201], ["Se", "2a", 0.0305, 0, 0.5023], ["Se", "2a", 0.4986, 0, 0.9703]], "relaxed_in": "r²SCAN+rVV10", "starting_structure": "a calculated one from the Alexandria database"}, "values": {"has_imaginary_modes": true, "most_imaginary_frequency_cm-1": -65, "most_imaginary_at": "q = (1, 0, 0)", "highest_frequency_cm-1": 188, "optical_frequencies_at_gamma_cm-1": [-30, 54, 55, 83, 103, 116, 153, 161, 162], "highest_longitudinal_frequency_at_gamma_cm-1": 188, "frequencies_at_zone_boundary_cm-1": {"q = (1, 0, 0)": [-65, 52, 53, 57, 60, 91, 91, 101, 117, 159, 162, 169], "q = (1, 0, 1/2)": [-63, 65, 67, 73, 88, 89, 102, 119, 142, 151, 162, 169], "q = (0, 0, 1/2)": [-26, 24, 27, 51, 52, 72, 103, 128, 146, 154, 162, 173], "q = (1/2, 1/2, 0)": [49, 55, 66, 91, 104, 107, 114, 131, 144, 153, 160, 165], "q = (1/2, 1/2, 1/2)": [59, 70, 79, 107, 109, 123, 129, 133, 139, 156, 161, 168]}, "dispersion_cm-1": {"(ζ, 0, 0)": {"ζ = 0": [-30, 0, 0, 0, 54, 55, 83, 114, 133, 161, 162, 184], "ζ = 1/4*": [-31, 20, 29, 49, 63, 78, 83, 112, 140, 160, 164, 181], "ζ = 1/2": [-42, 36, 48, 68, 74, 78, 107, 125, 140, 159, 165, 166], "ζ = 3/4*": [-57, 44, 56, 62, 69, 87, 102, 115, 134, 153, 160, 168], "ζ = 1": [-65, 52, 53, 57, 60, 91, 91, 101, 117, 159, 162, 169]}, "(0, ζ, 0)": {"ζ = 0": [0, 0, 0, 54, 55, 83, 102, 103, 116, 153, 161, 178], "ζ = 1/4*": [21, 24, 60, 62, 80, 83, 104, 109, 118, 155, 160, 175], "ζ = 1/2": [38, 44, 70, 73, 77, 102, 110, 120, 131, 154, 158, 162], "ζ = 3/4*": [27, 49, 55, 60, 80, 87, 104, 113, 120, 158, 161, 162], "ζ = 1": [-65, 52, 53, 57, 60, 91, 91, 101, 117, 159, 162, 169]}, "(0, 0, ζ)": {"ζ = 0": [-30, 0, 0, 0, 54, 55, 85, 104, 140, 153, 162, 188], "ζ = 1/8*": [-29, 9, 10, 29, 54, 54, 90, 105, 141, 153, 162, 187], "ζ = 1/4*": [-28, 17, 18, 51, 53, 54, 102, 107, 143, 153, 162, 183], "ζ = 3/8*": [-27, 22, 24, 51, 52, 67, 103, 121, 145, 154, 162, 177], "ζ = 1/2": [-26, 24, 27, 51, 52, 72, 103, 128, 146, 154, 162, 173]}}, "density_of_states": {"bin_width_cm-1": 10, "percent_of_modes": [0, 1, 1, 2, 4, 7, 10, 6, 5, 6, 7, 6, 5, 6, 8, 11, 7, 3, 1], "percent_imaginary": 2.4}, "mean_frequency_cm-1": null, "zero_point_energy_meV_per_atom": null, "vibrational_entropy_J_per_K_mol_atoms": null, "isochoric_heat_capacity_J_per_K_mol_atoms": null}, "ground_state": {"method": "r²SCAN+rVV10", "program": "our DFT code", "energy_above_hull_meV_per_atom": 18, "magnetic_order": "none"}, "notes_on_the_results": {"notes": ["There are imaginary modes at 6 of the 10 wavevectors that were calculated. The lowest calculated mode is 65i cm⁻¹ at the zone-boundary point q = (1, 0, 0). It has 58% of its kinetic energy on Se and 42% on Sn, and moves the atoms mostly along b. Se moves furthest. So the crystal would distort at 0 K, unless zero-point motion prevents it. Heat can make such a structure stable, which harmonic phonons can't show.", "The sums over the modes don't count as values, since they need every mode to be real. With every imaginary mode, which is 2.4% of all, taken as a real one of the same size, the sums over the zone give a mean frequency of 106 cm⁻¹, a zero-point energy of 19.7 meV per atom, and at 298 K an entropy of 44.7 and a heat capacity of 24.3 J/(K·mol of atoms).", "The remaining notes are on the crystal's structure and ground state.", "At its size, the gap in r²SCAN+rVV10 is typically 20 to 40% too narrow, by our tests, and can be under half the real one."]}, "run_times": {"this_property": ["Our DFT code, r²SCAN+rVV10 single point (4 atoms, 512 k-points): 23 s on 4 vCPUs (AMD EPYC).", "Our DFT code, r²SCAN+rVV10 single point, 92 runs: from 9 s (4 atoms, 512 k-points) to 1.7 min (16 atoms, 128 k-points) on 16 vCPUs, summing to 43 min.", "Our DFT code, r²SCAN DFPT permittivity and Born charges with their ground state (4 atoms, 300 k-points, 2,025-point k-mesh for the density and further k-points of its own for the field's response): 2.5 min on 16 vCPUs (AMD EPYC).", "phonopy, phonon spectrum and thermal properties from given force constants (4 atoms): 3 s on 4 vCPUs (AMD EPYC).", "phonopy, phonon density of states from given force constants (4 atoms): 2 s on 4 vCPUs (AMD EPYC).", "phonopy, phonon dispersion from given force constants (4 atoms): 2 s on 4 vCPUs (AMD EPYC).", "Together these used 12 vCPU-hours."]}}